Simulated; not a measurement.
{"formula": "MgCO3", "space_group": "P321", "property": "second-order optical susceptibility", "method": {"name": "r²SCAN perturbation theory to third order, for the electrons at low frequency with the ions held", "program": "The DFT code, with our own scripts for the figures over directions", "known_error": "In our tests on 17 crystals with gaps over 1.5 eV in r²SCAN, a main entry was typically 15% from the one measured with infrared light and at worst 3 times it, in NaNO₂, and small entries were far rougher."}, "notes": ["The response has local fields but no excitons, and keeps r²SCAN's own gap, which is about 5.7 eV on its k-mesh, though a mesh can miss the band edges.", "d is half of χ⁽²⁾, in Voigt's notation with x along a and z along c. Symmetry, and Kleinman's at low frequency, gives the entries that aren't listed, and all change sign in the inverted crystal.", "A powder's d is Kurtz and Perry's root mean square over orientations, which ignores phase matching. The largest d is a size, without its sign.", "Miller's ratio is the powder's d over the cube of the mean linear susceptibility.", "The remaining notes are on the crystal's structure and ground state.", "The gap in r²SCAN is typically 20 to 30% too narrow, by our tests."], "values": {"powder_d_pm_per_V": 0.42, "largest_d_with_pump_and_harmonic_polarised_alike_pm_per_V": 0.6, "light_polarised_for_that_d": "along a", "d_pm_per_V": {"d11": 0.6}, "refractive_indices_for_light_polarised": {"across c": 1.685, "along c": 1.508}, "miller_ratio_pm_per_V": 0.093}, "measured": ["Measured on MgCO3 (R-3c): refractive index 1.7 (powder, at 589 nm, in the basal plane, grain immersion in white light).", "Measured on MgCO3 (magnesite, R-3c): refractive index 1.509 (at 589 nm, along c).", "Measured on MgCO3 (magnesite, R-3c): refractive index 1.509 (at 589 nm, along c, pure).", "Measured on MgCO3 (magnesite, R-3c): refractive index 1.7 (at 589 nm, in the basal plane).", "Measured on MgCO3 (magnesite, R-3c): refractive index 1.5 (single crystal, at 589 nm, along c)."], "structure": {"cell": {"a": 4.62, "c": 7.644}, "sites": [["Mg", "1a", 0, 0, 0], ["Mg", "2d", "1/3", "2/3", 0.3366], ["C", "1b", 0, 0, 0.5], ["C", "2d", "1/3", "2/3", 0.8262], ["O", "3f", 0.7221, 0, 0.5], ["O", "6g", 0.0566, 0.3875, 0.8266]], "relaxed_in": "r²SCAN", "starting_structure": "a guess, made by putting other elements into another crystal's structure, and relaxing or resizing it with learned potentials"}, "ground_state": {"method": "r²SCAN", "program": "dft", "energy_above_hull_meV_per_atom": 28, "magnetic_order": "none"}, "notes_on_the_results": {"notes": ["The remaining notes are on the crystal's structure and ground state.", "The crystal lies 28 meV per atom above another structure of this formula, a measured one (COD 9000971) in space group R-3c."]}, "run_times": {"this_property": ["r²SCAN DFPT Raman tensors and χ⁽²⁾ with their ground state (15 atoms, 32 k-points, 75-point k-mesh for the density and further k-points of its own for the field's response): 59 s on 16 vCPUs (Intel Xeon)."]}}